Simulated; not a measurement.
{"formula": "C12H12N2O2S2Zn", "space_group": "Fdd2", "property": "spin–orbit splittings at the band edges", "method": {"name": "r²SCAN with spin–orbit coupling", "program": "dft", "known_error": "In our tests on 11 semiconductors with no atom heavier than tellurium, r²SCAN's split-off energies were typically 5% under the measured ones (in Carrier and Wei, arXiv:cond-mat/0403409), while its gaps are usually too narrow, and its spin splittings have had only one test against measurement (Sakano et al., arXiv:1205.3005)."}, "notes": ["The bands, and so the gap, were made self-consistent with spin–orbit coupling, with no atom moved.", "Coordinates of k are in the reciprocal axes of the conventional cell.", "The remaining notes are on the crystal's structure and ground state.", "In a crystal of molecules, the gap in r²SCAN+rVV10 was typically 35 to 45% narrower than by G₀W₀ in our tests."], "values": {"r²SCAN_gap_without_the_coupling_eV": 2.39, "r²SCAN_gap_with_the_coupling_eV": 2.39, "valence_top_at": "near k = (0.08, 0, 0)", "conduction_bottom_at": "near k = (0.08, 0, 0)", "valence_spin_splitting_meV": 1, "valence_spin_splitting_coefficient_α_eV_Å": "under 0.05", "conduction_spin_splitting_meV": 1}, "structure": {"cell": {"a": 7.977, "b": 25.553, "c": 12.25}, "sites": [["N", "16b", 0.0045, 0.1673, 0], ["H", "16b", 0.0022, 0.4598, 0.047], ["H", "16b", 0.0209, 0.1362, 0.5155], ["H", "16b", 0.0152, 0.0715, 0.316], ["H", "16b", 0.0698, 0.3273, 0.6633], ["H", "16b", 0.0735, 0.2423, 0.9542], ["H", "16b", 0.0885, 0.2688, 0.5857], ["Zn", "8a", 0, 0, 0.9875], ["C", "16b", 0.0156, 0.1145, 0.9882], ["C", "16b", 0.0524, 0.3791, 0.0828], ["C", "16b", 0.067, 0.4326, 0.0998], ["C", "16b", 0.087, 0.2013, 0.9339], ["C", "16b", 0.1052, 0.311, 0.5844], ["C", "16b", 0.1182, 0.0934, 0.902], ["O", "16b", 0.1153, 0.2933, 0.139], ["S", "16b", 0.0926, 0.4264, 0.5755]], "relaxed_in": "r²SCAN+rVV10", "starting_structure": "a measured one from the Crystallography Open Database"}, "ground_state": {"method": "r²SCAN+rVV10", "program": "dft", "energy_above_hull_meV_per_atom": 209, "magnetic_order": "none"}, "notes_on_the_results": {"notes": ["Without the coupling, neither edge is a threefold level that lies clear of the other bands, so no split-off energy is given.", "Spins at the valence edge: the band's two branches lie within 1 meV of each other. Near Γ they have no splitting that is linear in k, or one with a coefficient under 0.05 eV Å. The fit gives about 0.011, which is too small to be resolved here.", "Spins at the conduction edge: the band's two branches lie within 1 meV of each other. The edge lies 0.066 Å⁻¹ from Γ, where time reversal makes them meet, and 1.5 meV lower than the band there. That is more than the splitting, so the edge has been moved by something else, and no linear coefficient describes it."]}, "run_times": {"this_property": ["r²SCAN single point (62 atoms, 15 k-points): 43 s on 4 vCPUs (Intel Xeon).", "r²SCAN single point (62 atoms, 75 k-points): 36 s on 16 vCPUs (Intel Xeon).", "r²SCAN single point with band energies, 2 runs (62 atoms, 15 k-points): 18 s (bands at 4 k-points) and 32 s (bands at 33 k-points) on 16 vCPUs (Intel Xeon).", "r²SCAN+SOC single point with band energies (62 atoms, 15 k-points, with a search for the band edges over many further k-points): 2.5 min on 16 vCPUs (Intel Xeon).", "Together these used 66 vCPU-minutes."]}}